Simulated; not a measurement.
{"formula": "SrPtGeO5", "space_group": "C2/c", "property": "band gap", "method": {"name": "HSE06, without phonons or spin–orbit coupling, but for the values that name the coupling", "program": "dft", "known_error": "We have no test on such crystals, and in our tests on nine compounds of Pd, Pt or Ir without moments, none an oxide, fluoride or chloride, HSE06 missed the measured gap by 0.3 eV on average, either way."}, "notes": ["HSE06's band edges were sought on its k-mesh, at points where the ground state's bands lie at or near their edges, and where its own levels pointed to a narrower gap. So a place that symmetry doesn't fix is usually taken from those bands, and is only rough.", "The change that spin–orbit coupling makes to the gap is from HSE06 made self-consistent with it.", "Coordinates of k are in the reciprocal axes of the conventional cell."], "values": {"band_gap_eV": 1.78, "gap_type": "indirect", "valence_top_at": "near k = (0.01, 0.49, 0)", "conduction_bottom_at": "zone-boundary point k = (0, 1, 0)", "least_direct_gap_eV": 1.82, "least_direct_gap_at": "zone-boundary point k = (0, 1, 0)", "band_gap_with_spin_orbit_eV": 1.91, "least_direct_gap_with_spin_orbit_eV": 1.95}, "structure": {"cell": {"a": 6.787, "b": 9.234, "c": 7.28, "beta": 115.48}, "sites": [["Sr", "4e", 0, 0.3403, 0.25], ["Pt", "4a", 0, 0, 0], ["Ge", "4e", 0, 0.6944, 0.25], ["O", "4e", 0, 0.085, 0.25], ["O", "8f", 0.1033, 0.2029, 0.6077], ["O", "8f", 0.1911, 0.4263, 0.9293]], "relaxed_in": "r²SCAN", "starting_structure": "a calculated one from the Alexandria database"}, "ground_state": {"method": "r²SCAN", "program": "dft", "energy_above_hull_meV_per_atom": 34, "band_gap_eV": 0.51, "band_gap_with_spin_orbit_eV": 0.61, "magnetic_order": "none"}, "run_times": {"this_property": ["HSE06 single point with band energies, 2 runs (16 atoms): 17 s (3×3×3 k-mesh, bands at 2 k-points) and 34 s (84 k-points, bands at 8 k-points) on 16 vCPUs (AMD EPYC).", "HSE06+SOC single point with band energies (16 atoms, 3×3×3 k-mesh, bands at 2 k-points): 2.7 min on 16 vCPUs (AMD EPYC).", "Together these used 57 vCPU-minutes."]}}